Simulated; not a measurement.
{"material": "amorphous Hf₈₂La₁₈ oxide", "nominal_atomic_percent": {"Hf": 28.18, "La": 6.19, "O": 65.64}, "how_its_cells_were_made": "The learned potential PET-MAD-S 1.6 cooled 6 melts of about 99 atoms (starting temperature 4400 to 4500 K) at 96 to 98 K/ps, with its pressure corrected to DFT's, to 45% of their starting temperature, and then to 300 K in a few ps. VASP, in r²SCAN+rVV10 without spin, then relaxed each glass's atoms and volume at 0 K. Springs kept the hot anions from pairing. So fast a quench leaves more disorder than a real glass has, and the composition may really crystallise or unmix.", "cell": "Number 3 of 6. One cell's values scatter about the glass's.", "atoms_in_the_cell": {"Hf": 28, "La": 6, "O": 65}, "structure": {"method": "A learned potential's quench, last relaxed in r²SCAN+rVV10 by our DFT code.", "cubic_cell_side_angstrom": 10.782, "positions_angstrom": {"Hf": [[8.97, 10.1, 2.83], [6.19, 0.49, 1.17], [9.88, 7.97, 5.96], [8.67, 1.15, 9.99], [5.94, 8.83, 3.4], [2.93, 2.96, 6.2], [9.71, 6.06, 9.16], [1.0, 0.89, 0.5], [10.33, 0.61, 7.25], [7.16, 4.89, 0.05], [9.19, 2.61, 2.16], [6.52, 2.81, 4.65], [3.93, 3.1, 10.46], [0.51, 3.08, 8.89], [4.09, 8.31, 6.62], [6.68, 7.47, 8.5], [4.39, 6.81, 0.42], [6.99, 10.21, 6.26], [0.74, 7.95, 1.24], [3.92, 1.76, 3.01], [4.04, 5.36, 8.29], [2.33, 7.17, 3.88], [8.23, 8.31, 0.25], [1.23, 5.71, 6.82], [7.08, 6.04, 5.51], [4.59, 10.72, 9.18], [3.35, 9.72, 1.29], [4.55, 4.96, 3.13]], "La": [[6.65, 2.94, 8.06], [1.35, 9.02, 8.97], [9.98, 3.46, 5.43], [9.05, 6.04, 2.84], [1.28, 10.56, 4.38], [1.38, 4.59, 1.28]], "O": [[2.9, 1.39, 4.82], [4.73, 10.53, 2.68], [0.76, 9.76, 0.52], [10.36, 1.18, 5.37], [9.41, 2.28, 8.27], [8.56, 7.94, 9.1], [2.78, 8.71, 5.19], [4.38, 3.31, 4.4], [4.66, 7.14, 9.14], [9.55, 8.34, 1.85], [7.69, 5.54, 8.77], [4.65, 8.05, 2.09], [10.2, 2.21, 0.31], [2.35, 0.7, 2.09], [0.81, 6.9, 5.23], [4.61, 1.65, 0.79], [1.26, 2.09, 7.18], [5.42, 9.13, 5.33], [2.71, 8.02, 0.24], [10.54, 3.85, 2.98], [4.31, 1.9, 8.83], [2.81, 6.82, 7.36], [0.26, 9.58, 6.79], [2.0, 8.81, 2.7], [8.76, 6.23, 0.37], [6.44, 4.82, 3.99], [3.36, 9.69, 7.86], [7.18, 9.43, 1.81], [8.97, 10.09, 10.58], [2.81, 10.72, 10.29], [7.87, 8.01, 6.48], [8.07, 1.06, 1.41], [9.11, 6.05, 5.25], [6.29, 1.35, 6.11], [0.3, 0.64, 9.24], [5.62, 6.57, 6.91], [7.51, 10.2, 4.26], [3.41, 3.48, 1.99], [3.06, 6.06, 2.17], [0.01, 4.62, 10.1], [6.48, 7.29, 10.66], [1.94, 2.65, 10.43], [8.07, 4.19, 1.76], [8.38, 2.45, 4.0], [10.71, 7.12, 7.67], [4.59, 3.92, 6.95], [0.25, 7.25, 10.26], [0.6, 6.47, 2.59], [7.09, 7.26, 3.81], [7.72, 3.08, 10.21], [10.46, 4.6, 7.59], [7.5, 4.03, 6.12], [5.96, 1.88, 2.93], [10.44, 0.66, 2.49], [8.45, 10.77, 7.5], [3.26, 5.17, 10.35], [5.89, 9.37, 7.91], [4.02, 6.31, 4.56], [9.99, 9.11, 4.29], [1.69, 4.28, 5.4], [5.53, 5.26, 1.32], [5.43, 4.31, 9.56], [5.07, 9.77, 0.12], [6.62, 0.74, 9.84], [2.27, 4.29, 8.04]]}}, "density": {"method": "The volume that VASP's r²SCAN+rVV10 gave after the learned potential's quench.", "known_error": "It was 4% from the measured density (root mean square) in 45 oxide glasses and dense films.", "g_per_cm3": 9.1}, "thermal_conductivity": {"method": "Calculated by the harmonic theory of Allen and Feldman, in r²SCAN+rVV10 without spin, by our plane-wave PAW DFT code. That relaxed the cell's atoms again at its volume, to 0.003 eV/Å, and found its force constants by perturbation theory, at 500 eV and Γ. They were interpolated to 4×4×4 wavevectors, with the long-ranged forces of the Born charges. A mode's diffusivity sums its couplings to the others by the heat flux, and we gave that sum's delta function a Gaussian's standard deviation of 1.1 meV, which is four spacings of the lower half of the modes. The modes have Bose–Einstein statistics, and the structure is frozen at every temperature. Anharmonicity, the long free paths of sound waves, any electrons' heat and a film's interfaces are left out.", "known_error": "It usually reads low, and it failed its check on films. For about 55 bulk oxide glasses at room temperature, it gave a median 0.8 of the measured value, and 0.65 to 1.1 for eight in ten. About a quarter of those were measured as diffusivities, which we multiplied by our own heat capacities. For 19 oxide and nitride films the median was 0.8 too, but that range was 0.5 to 1.6, and it predicted the changes between one laboratory's films no better than assuming none. In–Zn and In–Ga–Zn oxides read 0.45 to 0.75, and no oxide of Hf or Zr could be checked. Other temperatures are nearly unchecked, and the cold values can be much lower still, as Si₃N₄'s was at 100 K.", "at_300_k_w_per_m_k": 0.848, "along_x_y_and_z_at_300_k_w_per_m_k": [0.839, 0.863, 0.841], "by_temperature_w_per_m_k": {"100 K": 0.435, "150 K": 0.59, "200 K": 0.706, "250 K": 0.789, "300 K": 0.848, "400 K": 0.92, "500 K": 0.959, "600 K": 0.982}}, "dielectric_response": {"method": "Perturbation theory in r²SCAN+rVV10 by our DFT code, on a shifted 2×2×2 mesh, with the ions' part from the harmonic modes at Γ. One soft mode can dominate that part in a cell.", "known_error": "These weren't themselves checked against measurements. In 356 oxide cells both constants were a median 2% above those of a method in VASP, whose static constant erred by about 25% against measured oxides. That one was 1.6 to 1.8 times too high for five of nine films with much La or Zr, and only 0.4 to 0.6 of the four highest measured constants, those of Nb₂O₅, SrTa₂O₆, LaLuO₃ and a bismuth borate.", "electronic_dielectric_constant": 4.44, "static_dielectric_constant": 22.7, "mean_born_charges_e": {"Hf": 4.94, "La": 4.29, "O": -2.52}}, "run_times": ["r²SCAN+rVV10 relaxation, perturbation theory with a field and Allen–Feldman sums in our DFT code (99 atoms): 920 s on 16 vCPUs (AMD EPYC)."]}